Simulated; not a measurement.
{"formula": "Sr2RhO4", "space_group": "I4_1/acd", "property": "dilute substitutional solute", "of": {"solute": "La"}, "method": {"name": "r²SCAN supercell, relaxed in a fixed cell and corrected for its strain", "program": "dft", "known_error": "In pure non-magnetic metals, plain r²SCAN missed 22 measured heats of solution by 0.13 eV on average and up to 0.5, 32 changes of volume by 0.6 Å³ and up to 3.8, with transition metals' the worst, and 18 bindings with a vacancy by 0.07 eV and up to 0.2, and all three heats at saturation were 0.3 to 0.7 eV too high; no compound was checked; no magnet was checked in this functional."}, "notes": ["One atom of La took the place of one of Sr or Rh or O in a ferromagnetic supercell of 112 atoms that repeats every 10.9 Å, and the atoms were relaxed in the fixed cell. Each of four unlike sites was calculated.", "An element's sites are numbered in the order in which the structure lists them.", "The remaining notes are on the crystal's structure and ground state.", "Without a U, r²SCAN can turn an insulating oxide or halide with moments into a metal.", "r²SCAN can give a metal moments that are too large, or that the real one lacks, and can choose the wrong order."], "caution": "The crystal's structure or ground state is in some doubt; see the notes after the results.", "structure": {"origin_choice": 2, "cell": {"a": 5.448, "c": 25.834}, "sites": [["Sr", "16d", 0, 0.25, 0.0508], ["Rh", "8a", 0, 0.25, 0.375], ["O", "16d", 0, 0.25, 0.2953], ["O", "16f", 0.2004, 0.4504, 0.125]], "relaxed_in": "r²SCAN", "starting_structure": "a calculated one from the Materials Project"}, "values": {"replaces": "Sr", "heat_of_solution_from_its_element_eV": -7.72, "chemical_potential_of_the_replaced_atom_for_that_heat_from_its_element_eV": -5.07, "heat_of_solution_at_saturation_eV": -0.16, "change_of_volume_Å3_per_solute_atom": 1.3}, "ground_state": {"method": "r²SCAN", "program": "dft", "energy_above_hull_meV_per_atom": 0, "magnetic_order": "ferromagnetic", "kind_of_order_is_decided_in_this_method": false}, "notes_on_the_results": {"notes": ["Its heat of solution on Sr is −7.72 eV, counted from double hcp La (space group P6_3/mmc), so dissolving it gives off heat. That is for the growth of the host that favours the solute most, with a chemical potential, counted from the element at 0 K, of −5.07 eV for Sr, in equilibrium with O₂ gas at 1000 K and 1 bar and solid Sr₆Rh₅O₁₅ from the Materials Project. The heat would be −4.80 eV on Rh, −1.66 eV on O1 and −1.20 eV on O2, in the growth that favours each. So those differences needn't be site preferences. The La prefers the site of Sr to that of Rh by 3.13 eV where the host is grown poorest in Sr, the site of Sr to that of Rh by 2.81 eV where it is poorest in Rh, and the site of Sr to that of Rh by 3.24 eV where it is poorest in O. At saturation the heat on Sr is −0.16 eV, with chemical potentials, counted from the elements at 0 K, of −7.01 eV for La and −4.52 eV for Sr, in equilibrium with solid Sr₄RhO₆ from the Materials Project and solid LaRhO₃ from the Materials Project. With little or no cost even then, it may dissolve far beyond the dilute limit, or form a compound that isn't listed.", "With the La on Sr, relaxing moves the nearest atoms: 7 O by 0.07 Å inwards on average. The La stays on the site, and as nearest neighbours has 7 O at 2.41 to 2.64 Å. By the cell's stress and the host's bulk modulus, each atom of La would swell the crystal by 1.3 Å³, or 9% of a mean atom's volume. The La has next to no moment. It changes the crystal's net moment by −1.00 μB.", "On Rh the La would change the volume by +26.7 Å³, and has 6 O at 2.20 to 2.32 Å.", "With the La on O1, a check fails. Of the 72 atoms over 5.1 Å away, it moves 4 by more than the 0.5 Å that is allowed. The largest such move is O's 0.67 Å, so the supercell may be too small for it, or the crystal unstable. With the La on O2, a check fails. Of the 69 atoms over 5.1 Å away, it moves 4 by more than the 0.5 Å that is allowed. The largest such move is Sr's 0.65 Å, so the supercell may be too small for it, or the crystal unstable. That bears only on a much dearer site's figure.", "No site between the atoms was calculated. Each cell was relaxed again after the La had been pushed 0.3 Å off its place, so that no symmetry could hold it. That gained no more than 0.02 eV. A lower form may still have been missed. Zero-point motion and the entropy of vibrations are left out.", "The remaining notes are on the crystal's structure and ground state.", "The magnetic order is undecided, since the lowest states are too close to rank with confidence.", "The Rh ions lie on a symmetry axis and, by a rough count from the net moment, may have their d level partly filled. Uniform strains that split it led to no clearly lower state, but no run started from a Jahn–Teller distortion that alternates from ion to ion. So r²SCAN could have missed a gap that needs such a distortion, or an order of the orbitals or charges.", "The ground state leaves out spin–orbit coupling, which is strong on Rh, and can change or remove the moments, and with them the order and any gap."]}, "run_times": {"this_property": ["Choice of a supercell, 2 runs: 2 s each on 16 vCPUs (AMD EPYC).", "r²SCAN single point, 3 runs (28 atoms, 384 k-points, spin-polarised): 47 to 66 s each on 16 vCPUs (AMD EPYC), summing to 3.0 min.", "r²SCAN single point, 4 runs (112 atoms, 96 k-points, spin-polarised): 6.6 to 8.6 min each on 32 vCPUs (AMD EPYC), summing to 31 min.", "r²SCAN relaxation in a fixed cell, 12 runs (112 atoms, 12 k-points, spin-polarised): from 3.4 min (6 steps) to 13 min (37 steps) on 16 vCPUs (AMD EPYC), summing to 66 min.", "Together these used 35 vCPU-hours.", "Its runs, timed or not, include those on the perfect crystal, but not any shared ones behind its elements' energies and its competing phases."]}}